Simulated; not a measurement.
{"formula": "Mg30NiVO32", "space_group": "P4/mmm", "property": "refractive index and optical absorption", "method": {"name": "r²SCAN+U by independent particles, moved to HSE06's gap, without excitons, local fields, phonons or spin–orbit coupling", "program": "dft", "known_error": "We have no test on magnets, and in our tests on 54 other crystals with direct gaps over 1.2 eV, it missed the refractive index measured below the gap by 3% on average."}, "notes": ["In a magnet one shift for all transitions is crude, and those within an ion's own shell, which colour many such crystals, are missing.", "The onsets share the error of HSE06's gap. In our tests on 44 magnetic insulators of 3d metals, HSE06 missed the measured gap, mostly an edge of absorption, by 0.7 eV on average, and was usually too wide.", "The remaining notes are on the crystal's structure and ground state.", "In our tests on oxides, the gap in r²SCAN with a U missed measured ones by 0.5 eV on average, and was about as often too wide as too narrow.", "r²SCAN+U can choose the wrong magnetic order, or give one to a crystal that really has none."], "caution": "The crystal's structure or ground state is in some doubt; see the notes after the results.", "values": {"refractive_index_at_long_wavelengths": 1.72, "electronic_permittivity": 2.96, "refractive_index_at_589_nm": 1.74, "birefringence_at_long_wavelengths": 0.0, "birefringence_at_589_nm": 0.0, "abbe_number": 59, "onset_of_direct_absorption_at_1_per_μm_eV": 5.55, "onset_above_band_gap_eV": 2.62, "onset_of_direct_absorption_at_10_per_μm_eV": 6.53, "direct_absorption_at_589_nm_per_μm": 0, "efficiency_of_an_ideal_solar_cell_0.5_μm_thick_by_direct_absorption_percent": 0.0}, "structure": {"cell": {"a": 8.417, "c": 8.417}, "sites": [["Mg", "1a", 0, 0, 0], ["Mg", "1c", 0.5, 0.5, 0], ["Mg", "2e", 0, 0.5, 0.5], ["Mg", "2f", 0, 0.5, 0], ["Mg", "4j", 0.2499, 0.2499, 0], ["Mg", "4k", 0.249, 0.249, 0.5], ["Mg", "8s", 0.2495, 0, 0.2505], ["Mg", "8t", 0.2494, 0.5, 0.2496], ["Ni", "1b", 0, 0, 0.5], ["V", "1d", 0.5, 0.5, 0.5], ["O", "2g", 0, 0, 0.2487], ["O", "2h", 0.5, 0.5, 0.2455], ["O", "4i", 0, 0.5, 0.2497], ["O", "4l", 0.2497, 0, 0], ["O", "4m", 0.2507, 0, 0.5], ["O", "4n", 0.2495, 0.5, 0], ["O", "4o", 0.2453, 0.5, 0.5], ["O", "8r", 0.25, 0.25, 0.2504]], "relaxed_in": "r²SCAN+U (U = 2.4 eV on Ni and 1 eV on V)", "starting_structure": "a calculated one from the Materials Project"}, "ground_state": {"method": "r²SCAN+U", "program": "dft", "energy_above_hull_meV_per_atom": 16, "magnetic_order": "ferromagnetic", "kind_of_order_is_decided_in_this_method": false}, "notes_on_the_results": {"notes": ["Every transition is moved up by 0.70 eV, which makes the least direct gap 3.29 eV, as in HSE06. The band gap in HSE06 is 2.93 eV, and without phonons nothing is absorbed between the two. The calculated cell is nearly 32 copies of a smaller one, whose bands it folds together, so the least direct gap here may be an indirect gap of that smaller cell.", "The transition across r²SCAN+U's least direct gap, at Γ in this cell's folded zone, is forbidden or nearly so: its Kane energy 2|p|²/m is under 0.01 eV. The first transition at that point whose mean Kane energy is 1 eV or more lies 3.02 eV higher.", "Direct absorption that is under 1 per μm, but can still matter in a thick piece, begins at the least direct gap of 3.29 eV.", "The polarisations' onsets lie close together: their spread, from where one reaches 1 per μm to where all do, is 0.04 eV.", "Sunlight (AM1.5G) offers 2.3 mA/cm² above the band gap of 2.93 eV, of which a film 500 nm thick on a mirror, with no reflection at its front, absorbs 0.0 by direct transitions. With only the radiative loss of a perfect absorber with that gap, a film's efficiency would be 0.0%.", "The remaining notes are on the crystal's structure and ground state.", "The lowest calculated mixture of competing phases rests on the fitted energy of Ni, with which that metal's compounds are usually off by 0.1 eV for each of its atoms, and seldom by over 0.3. Alloys and other metal-rich compounds of Ni are left out in r²SCAN+U, and one of them might lower the mixture.", "The magnetic order is undecided, since the lowest states are too close to rank with confidence."]}, "run_times": {"this_property": ["HSE06 single point with band energies (64 atoms, 8 k-points, bands at 3 k-points, spin-polarised): 44 s on 32 vCPUs (AMD EPYC).", "r²SCAN+U single point with independent-particle optics (64 atoms, 150 k-points, 423 bands, k·p interpolation between the k-points, spin-polarised): 2.5 min on 16 vCPUs (AMD EPYC).", "r²SCAN+U single point with independent-particle optics (64 atoms, 150 k-points, 1 k-point for the optics, 98 empty bands, spin-polarised): 3.7 min on 16 vCPUs (Intel Xeon).", "Together these used 2.0 vCPU-hours."]}}